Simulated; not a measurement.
{"formula": "SrMg2In", "space_group": "Cmcm", "property": "plasma frequency and Fermi velocity", "method": {"name": "r²SCAN", "program": "The DFT code and BoltzTraP2 26.3.1", "known_error": "In our tests on 28 metals, its plasma frequencies missed the measured ones by 13% in the median and were mostly too high, most of all in the magnets Fe and FeSn, at 1.7 and 2.6 times the measured."}, "notes": ["BoltzTraP2 interpolated the bands from 3860 irreducible k-points. The sums over the Fermi surface are at 300 K, without spin–orbit coupling. The plasma frequency is Drude's, unscreened. All electrons are taken to have one mean free path λ, which isn't calculated. Correlations that make electrons heavier are left out."], "values": {"plasma_frequency_eV": 3.52, "rms_fermi_velocity_1e5_m_per_s": 4.9, "resistivity_times_mean_free_path_1e-16_ohm_m2": 20.9, "lowest_plasma_frequency_eV": 3.02, "highest_plasma_frequency_eV": 3.94, "resistivity_times_mean_free_path_along_best_axis_1e-16_ohm_m2": 16.5, "resistivity_times_mean_free_path_along_worst_axis_1e-16_ohm_m2": 29.5}, "structure": {"cell": {"a": 4.879, "b": 18.621, "c": 10.468}, "sites": [["Sr", "4a", 0, 0, 0], ["Sr", "4c", 0, 0.1923, 0.25], ["Mg", "4c", 0, 0.3883, 0.25], ["Mg", "4c", 0, 0.5505, 0.25], ["Mg", "8f", 0, 0.1977, 0.5947], ["In", "8f", 0, 0.3577, 0.5232]], "relaxed_in": "r²SCAN", "starting_structure": "a calculated one from the Alexandria database"}, "ground_state": {"method": "r²SCAN", "program": "dft", "energy_above_hull_meV_per_atom": 57, "magnetic_order": "none"}, "notes_on_the_results": {"notes": ["The plasma frequency is 3.94 eV along a, 3.54 along c and 3.02 along b, with a root mean square of 3.52. On their own k-mesh, these sums have 0.59 states per eV and atom at the Fermi level.", "The resistivity times λ is 16.5 × 10⁻¹⁶ Ω m² along a, 20.3 along c and 29.5 along b, with a harmonic mean of 20.9."]}, "run_times": {"this_property": ["r²SCAN single point with band energies, 12 runs (16 atoms, 120 k-points): from 14 s (bands at 45 k-points) to 2.0 min (bands at 1,930 k-points) on 16 vCPUs (AMD EPYC), summing to 9.9 min.", "BoltzTraP2, band interpolation and Boltzmann transport, 5 runs (16 atoms, 10 bands): from 2 s (45 irreducible k-points) to 11 s (1,400 irreducible k-points) on 4 vCPUs (Intel Xeon), summing to 23 s.", "BoltzTraP2, band interpolation and Boltzmann transport (16 atoms, 10 bands, 3,860 irreducible k-points): 52 s on 32 vCPUs (AMD EPYC).", "Together these used 3.1 vCPU-hours."]}}